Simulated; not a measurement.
{"formula": "Pd5ZnAl2", "space_group": "Pbam", "property": "electric field gradients and quadrupole couplings", "method": {"name": "r²SCAN", "program": "our DFT code", "known_error": "In our tests on 74 crystals, 83 quadrupole couplings of various elements lay typically 10% from the measured ones, and within 25% four times in five, though small ones can be far off."}, "notes": ["The gradients are for atoms at rest. Vzz is the tensor's principal value of largest size. A coupling is the size of eQVzz/h, for the isotope's tabulated quadrupole moment Q (Stone, IAEA, INDC(NDS)-0833, 2021). A site's number counts its element's sites in the structure's order."], "caution": "Some of these results are doubtful; see the notes after them.", "structure": {"cell": {"a": 5.377, "b": 10.515, "c": 4.027}, "sites": [["Pd", "2a", 0, 0, 0], ["Pd", "4g", 0.0907, 0.2638, 0], ["Pd", "4h", 0.1941, 0.6099, 0.5], ["Zn", "2c", 0, 0.5, 0], ["Al", "4h", 0.1719, 0.86, 0.5]], "relaxed_in": "r²SCAN", "starting_structure": "a calculated one from the Alexandria database"}, "values": {"sites": {"Pd1": {"Vzz_1e21_V_per_m2": -7.57, "asymmetry": 0.39, "isotope": "105Pd", "quadrupole_coupling_size_MHz": 121, "highest_NQR_line_MHz": 35.2}, "Pd2": {"Vzz_1e21_V_per_m2": -7.8, "asymmetry": 0.34, "isotope": "105Pd", "quadrupole_coupling_size_MHz": 124, "highest_NQR_line_MHz": 36.5}, "Pd3": {"Vzz_1e21_V_per_m2": -6.65, "asymmetry": 0.05, "isotope": "105Pd", "quadrupole_coupling_size_MHz": 106, "highest_NQR_line_MHz": 31.8}, "Zn": {"Vzz_1e21_V_per_m2": -3.02, "asymmetry": 0.91, "isotope": "67Zn", "quadrupole_coupling_size_MHz": 8.89, "highest_NQR_line_MHz": 2.39}, "Al": {"Vzz_1e21_V_per_m2": 0.83, "asymmetry": 0.01, "Vzz_axis": "at 48° to its shortest bond (to Pd)", "isotope": "27Al", "quadrupole_coupling_size_MHz": 2.95, "highest_NQR_line_MHz": 0.884}}}, "ground_state": {"method": "r²SCAN", "program": "our DFT code", "energy_above_hull_meV_per_atom": 21, "magnetic_order": "none"}, "notes_on_the_results": {"notes": ["At Al, a coarser mesh of k-points changes the gradient by 6%.", "Among the atoms of Al, Vzz lies along 2 different directions.", "By Löwdin's projections, Al's p orbital along the axis of Vzz holds 0.73 electrons, and the two across it 0.72 each on average. These counts move charge from anions to cations, so they compare only between sites with like neighbours, and to about 0.03 electron. In our tests an imbalance of under 0.2 electron followed the gradient poorly.", "The gradient at Pd1, Pd2 and Pd3 is what is left of large parts that cancel. In our repeats of gradients over 0.3 × 10²¹ V/m² that passed our other checks, our DFT code's and VASP's sizes differed by over a quarter at 3 of 36 sites of Pd and 12 of 55 of Pt.", "At Pd1, Pd2, Pd3 and Zn, a coarser mesh of k-points may change the gradient by up to a quarter, or by 0.04 × 10²¹ V/m² where it is small.", "Where the asymmetry is near 1, Vzz's sign and axis say little."]}, "run_times": {"this_property": ["Our DFT code, r²SCAN single point with electric field gradients, 2 runs (16 atoms): 15 s (378 k-points) and 52 s (768 k-points) on 16 vCPUs (Intel Xeon).", "Our DFT code, r²SCAN single point (16 atoms, 378 k-points): 25 s on 16 vCPUs (Intel Xeon).", "Together these used 25 vCPU-minutes."]}}